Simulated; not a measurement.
{"title": "A matched pair for the selective deposition of HfO₂: HfCp₂Me₂, with aniline as the inhibitor, on Ru(0001) and on HfO₂", "precursor": "HfCp₂Me₂ [bis(cyclopentadienyl)dimethylhafnium]", "inhibitor": "aniline", "co-reactant": "H₂O [water]", "series": ["Selective deposition: each precursor, after aniline, on two surfaces. The first is bare Ru(0001), and the second is amorphous HfO₂ with 6.7 OH per nm²", "Selective deposition: HfCp₂Me₂ [bis(cyclopentadienyl)dimethylhafnium], after each inhibitor, on two surfaces. The first is bare Ru(0001), and the second is amorphous HfO₂ with 6.7 OH per nm²"], "method": "Plane-wave PAW DFT, on periodic slabs. Learned potentials quenched any glass and proposed the poses and paths, and r²SCAN+rVV10 refined the lowest, so it gives the structures, bond lengths and charges. The other functionals' energies are single points on those structures, with hybrids only where the slab has a gap. A lower pose or path may exist, and only a few sorts of first reaction were searched. On a layer those were up to three sorts at what is left of the surface, and one attack on the inhibitor.", "known_errors": "Such calculations failed our test of whether they predict a measured selectivity. A kinetic rule, which we fixed beforehand, turned their energies into a call of growth on one surface, on the other, or with no selectivity. It was right for 22 of 50 published cases (44%), where always saying “no selectivity” is right for 25. Of the 25 selective cases it got 6 and had 3 backwards, and it called 9 of the other 25 selective. Where all the functionals agreed it was right for 19 of 38. On 24 further cases it got 11, as does that same guess. This tests the slabs, the energies and that rule together, and says nothing of any one energy's accuracy. The simpler comparisons of rates that are given here weren't tested themselves, and neither they nor the methods' agreement should be read as a forecast of whether or where a film grows. Each surface is one small, ideal patch, which is taken to stay as it is. A rate is that of the most reactive site that was found, however scarce, so a face with few such sites can seem as reactive as one with many. Steps, grain boundaries, dirt, later reactions, the precursor's decomposition in the gas and the growth of nuclei are left out, so a ratio of first steps' rates isn't a film's selectivity. This method's transition states missed our check against measurements: r²SCAN+rVV10 put 18 of 19, mostly of small molecules on silicon and metals, lower against the gas than experiments do, and was off by 0.38 eV on average (76% of their mean size, or 3.7 decades in a rate at 250 °C), and rev-vdW-DF2 by 0.30 eV (59%). A second check judged r²SCAN+rVV10's mean errors by pass marks that we fixed beforehand. Its measurements are mostly of small molecules, and its desorptions mostly of weakly bound ones, near 200 K. The 55 free-energy barriers to desorption from metals were 22% off, mostly too high, which passes, but is no better than guessing one value for all (rev-vdW-DF2 was 30% off, mostly too low, and misses). Without Au and Ag r²SCAN+rVV10's error is 32%, which would miss. The 31 on bare oxides and graphite were 18% off, which passes (rev-vdW-DF2 was 29% off, and misses). The 20 prefactors of desorption were 1.5 decades off, mostly too high, which only just passes, but is no better than guessing one value for all. The 16 free-energy barriers to a first reaction on metals were 26% off, mostly too low, which misses (rev-vdW-DF2 was 26% off, mostly too low, and misses). The 14 free-energy barriers to a layer's decomposition on metals were 51% off, mostly too high, which misses, and is no better than guessing one value for all (rev-vdW-DF2 was 50% off, and misses). The worst was four times too high, in a perfect layer that left its fragments no free site, and 3 more layers gave no value. The 10 chances that a precursor reacts at a collision were 4.2 decades off, too high in 8, which misses, and is no better than guessing one value for all (rev-vdW-DF2 was 4.0 decades off, too high in 8, and misses). About half of those references are our estimates from the dose that saturates a face, whereas the calculation is for its best site. The 12 chances that H₂ or CH₄ reacts at a collision with a metal were 1.6 decades off, too high in 12, which passes (rev-vdW-DF2 was 1.0 decades off, too high in 10, and passes). The 43 full layers' densities were 27% off, which misses. On metals the outcome was right for 42 of 43 molecules that react on heating, and 18 of 27 that leave whole, which misses. Another 5 of its slowest cases hadn't ended. No rate was checked for a precursor of Mo, Ru or Hf, on a native oxide, or for any precursor on a layer.", "definitions": "Energies are electronic ones, in eV, with no zero-point term. A binding energy, a top and a reaction energy count from the surface and the molecule apart, and are negative where they lie lower. A reaction's top is its highest saddle, or what stands in for one, and its products may lie higher still. Its barrier is that top above the whole molecule's bound state, as it's given. No barrier was searched between that state and the gas or a path's start, so the desorption barrier is taken as the binding's size. A reaction's values are those of the site where its path was followed, and its product may lie lower at another. A table of the fastest reaction's rates takes each method's own fastest at each temperature. But on a layer each reaction's way in from the gas was followed too, and gives the top where it's the harder step. A layer's loss counts from the intact layer, with any co-reactant apart. It's that of one of the better-held molecules, so a weaker one may go sooner, and the last ones later. A method that has no value for it is given r²SCAN+rVV10's in the fates. Those and the uptakes are a freshly dosed layer's, before any co-reactant. A star marks what is bound to the surface, and ·H a molecule or ligand that has taken up a hydrogen.", "rates": {"about": "Rates are by transition-state theory, from each named method's energies on r²SCAN+rVV10's structures, with a value for each temperature. The spread is the range of the methods' logarithms. rev-vdW-DF2 and optB88-vdW are close kin, so their agreement shows little. Gases are ideal, with their translation, rigid rotation, symmetry number and spin. Calculated vibrations are r²SCAN+rVV10's harmonic ones, of the whole molecule and of the surface's light atoms that it engages. A small imaginary one counts as real, and any under 50 cm⁻¹ is raised to that. Estimated vibrations come from a rule of ours, which turns a gas's rigid motions into soft vibrations and is fitted to calculated ones, so their prefactors are only typical ones. On 919 calculated states, most of them outside that fit, it misses the free energy's thermal part by 12% on average (about 13-fold in a rate at 280 °C), and by far more with bulky ligands, so it's shifted to match a like calculated state where there is one. For a bulky precursor that is bonded or reacting on an insulator's layer, that shift instead comes from fits of ours to how tightly its structure is held, made on about 4,000 calculated states. With each face left out in turn, they miss those states' thermal part by 5% on average (about threefold in a rate at 250 °C). They're less sure in the most crowded states, and at a top that is no saddle. On a conductor's layer the same fits are used, and are less sure, since they were made on insulators. They're corrected there by half of their mean miss on the clean face, for that precursor or else for others. Every site is taken to cover 0.2 nm², to match the calculated one, to ignore its neighbours and to trap each molecule that strikes it while it's empty. Desorption follows from that by detailed balance. “At once” marks a constant over kT/h, about 10¹³ s⁻¹, where this theory fails and no spread is given. A reaction's rate is how fast an unreacted site is converted for good, if that were its only reaction. A product can fall back until its by-product leaves, or until a further step uses it up, which is assumed to take a second. Only the time that a site spends unreacted is counted, so a rate can exceed that step's. A reaction with no barrier, whose product lies below the bound molecule, is taken straight from the gas, with no wait as that molecule, so its rate is an upper limit. A layer's group that leaves as a molecule counts as lost only once it's in the gas. An H atom that splits off an arriving molecule on a metal is assumed not to return. The rate includes the wait for a molecule, so it can't exceed the collisions, and methods that all reach that limit may still differ on the barrier. Tunnelling, other conformers and a weakly bound molecule's free gliding are left out, so the spread isn't the whole error. These are single steps on an ideal face, and not rates of growth.", "celsius": [150, 250, 350], "pressures_Pa": {"precursor": 10, "inhibitor": 100, "co-reactant": 100}}, "surfaces": {"Ru(0001)": {"is": "bare Ru(0001)", "work_function_eV": {"r²SCAN+rVV10": 5.15}}, "HfO₂": {"is": "amorphous HfO₂ with 6.7 OH per nm²", "note": "This is one patch of 1.2 nm² of one glass, whose sites differ from each other and from other patches'.", "slab's_band_edges_from_the_vacuum_eV": {"r²SCAN+rVV10": {"highest_filled": -5.69, "lowest_empty": -1.4}, "HSE06-D3(BJ)": {"highest_filled": -6.39, "lowest_empty": -1.07}}}}, "inhibitor_on_the_clean_surfaces": {"Ru(0001)": {"whole_molecule": {"shortest_distances_Å": {"its C to the face's Ru": 2.15, "its N to the face's Ru": 2.21}, "its_most_stretched_bond": "C–C, by 4%", "bader_charge_of_the_bound_molecule_e": -0.29, "binding_energy_eV": {"r²SCAN+rVV10": -3.48, "rev-vdW-DF2": -3.03, "optB88-vdW": -2.75, "spread": "0.73 eV (21%)"}, "vibrations": "calculated", "desorption": {"log10_prefactor_per_second_at_250_C": 19.0, "log10_rate_constant_per_second": {"r²SCAN+rVV10": [-22.2, -14.3, -8.9], "rev-vdW-DF2": [-16.8, -10.0], "optB88-vdW": [-13.5, -7.2, -3.0]}}}, "fastest_reaction_by_r²SCAN+rVV10_at_250_C": {"equation": "aniline → NHPh* + H*, by N–H scission", "doubts": ["Some of these results are doubtful; see the notes after them."], "sort": "scission of its N–H bond", "lengths_at_its_top_Å": {"N–H, parting": 1.45}, "bader_charge_of_the_gas's_atoms_at_its_end_e": -1.01, "barrier_eV": {"r²SCAN+rVV10": 0.95, "rev-vdW-DF2": 0.91, "optB88-vdW": 0.94, "spread": "0.04 eV (4%)"}, "top_eV": {"r²SCAN+rVV10": -2.53, "rev-vdW-DF2": -2.12, "optB88-vdW": -1.8, "spread": "0.73 eV (29%)"}, "reaction_energy_eV": {"r²SCAN+rVV10": -3.47, "rev-vdW-DF2": -3.03, "optB88-vdW": -2.73, "spread": "0.74 eV (21%)"}, "vibrations": "calculated and estimated", "log10_prefactor_per_second_at_250_C": 13.3, "notes_on_the_results": {"doubts": ["By r²SCAN+rVV10 at 250 °C its H could return within a second, so its rate holds only if that H is carried off.", "Its reaction energy is that of a lower form of the product, to which no way was calculated."]}}, "log10_rate_of_the_fastest_reaction_per_site_per_second": {"rev-vdW-DF2": [4.6], "optB88-vdW": [4.2]}, "other_reactions": [{"equation": "aniline → C₆H₆N* + H*, by C–H scission", "r²SCAN+rVV10": {"reaction_energy_eV": -3.14}}]}, "HfO₂": {"cell": "1.19 nm², 105 atoms before the gas, 1×1 k-points and 540 eV", "whole_molecule": {"shortest_distances_Å": {"its N to the face's Hf": 2.45, "its H to the face's O": 1.93}, "bader_charge_of_the_bound_molecule_e": 0.05, "binding_energy_eV": {"r²SCAN+rVV10": -1.4, "rev-vdW-DF2": -1.18, "optB88-vdW": -1.42, "HSE06-D3(BJ)": -1.54}, "vibrations": "calculated", "desorption": {"log10_prefactor_per_second_at_250_C": 18.3, "log10_rate_constant_per_second": {"r²SCAN+rVV10": [3.1, 6.0, 8.0], "rev-vdW-DF2": [5.7, 8.1, 9.7], "optB88-vdW": [2.8, 5.8, 7.8], "HSE06-D3(BJ)": [1.4, 4.7, 6.9], "ωB97M-V": [1.9, 5.1, 7.2], "spread": [4.3, 3.4, 2.8]}}}, "fastest_reaction_by_r²SCAN+rVV10_at_250_C": {"equation": "OH* + aniline → NHPh* + H₂O", "sort": "condensation of its N–H with the face's O–H group", "lengths_at_its_top_Å": {"N–H, parting": 1.44, "H–O, forming": 1.11, "Hf–N, forming": 2.28}, "barrier_eV": {"r²SCAN+rVV10": 1.07, "rev-vdW-DF2": 1.0, "optB88-vdW": 1.08, "HSE06-D3(BJ)": 1.08, "ωB97M-V": 1.2, "spread": "0.20 eV (19%)"}, "top_eV": {"r²SCAN+rVV10": -0.33, "rev-vdW-DF2": -0.18, "optB88-vdW": -0.34, "HSE06-D3(BJ)": -0.45, "ωB97M-V": -0.29, "spread": "0.27 eV (82%)"}, "reaction_energy_with_the_by_product_in_the_gas_eV": {"r²SCAN+rVV10": 0.28, "rev-vdW-DF2": 0.39, "optB88-vdW": 0.29, "HSE06-D3(BJ)": 0.1, "ωB97M-V": 0.25, "spread": "0.29 eV (104%)"}, "desorption_barrier_of_the_by_product_eV": {"r²SCAN+rVV10": 0.63, "rev-vdW-DF2": 0.58, "optB88-vdW": 0.65, "HSE06-D3(BJ)": 0.58, "ωB97M-V": 0.6, "spread": "0.07 eV (11%)"}, "vibrations": "calculated", "log10_prefactor_per_second_at_250_C": 13.2}, "log10_rate_of_the_fastest_reaction_per_site_per_second": {"rev-vdW-DF2": [-0.7, 0.3, 0.8], "optB88-vdW": [-1.9, 1.1], "HSE06-D3(BJ)": [-0.9, 2.4, 3.2], "ωB97M-V": [-2.3, 1.2, 2.0]}, "other_reactions": [{"equation": "aniline → aniline*, which only swaps a proton with the face", "doubts": ["Some of these results are doubtful; see the notes after them."], "r²SCAN+rVV10": {"reaction_energy_eV": -1.37}, "notes_on_the_results": {"doubts": ["At 250 °C its product mostly falls back.", "Its saddle is very loose, or another motion's.", "Bonds other than its own changed too, and the energies include that.", "Its product is the whole molecule again, so its energy is no scission's, and its rate is only that of the swap."]}}]}}, "inhibitor_layers": {"Ru(0001)": {"form": "a layer of C₆H₆N from aniline, held by N–Ru and C–Ru bonds (aniline → C₆H₆N* + ½ H₂)", "molecules_in_the_cell": 3, "molecules_per_nm2": 1.9, "height_Å": 2.6, "bonds_to_the_face": {"N–Ru": {"for_each_molecule": 1.0, "mean_Å": 2.14}, "C–Ru": {"for_each_molecule": 4.7, "mean_Å": 2.28}}, "share_of_the_face_hidden_from_above": 0.74, "widest_opening_from_above_Å": 3.6, "widest_opening_with_one_missing_Å": 6.8, "energy_of_adding_the_first_eV": {"r²SCAN+rVV10": -2.85, "rev-vdW-DF2": -2.47, "optB88-vdW": -2.26, "spread": "0.59 eV (21%)"}, "loss_by_H₂O": {"equation": "C₆H₆N* + H₂O → aniline + OH*", "doubts": ["Some of these results are doubtful; see the notes after them."], "top_eV": {"rev-vdW-DF2": -0.77, "optB88-vdW": -0.76}, "note": "In r²SCAN+rVV10 its top is crossed far faster than this, and the rate is set by the escape of what leaves.", "reaction_energy_with_the_by_product_adsorbed_eV": {"rev-vdW-DF2": -0.86, "optB88-vdW": -0.87}, "reaction_energy_with_the_by_product_in_the_gas_eV": {"r²SCAN+rVV10": 2.12, "rev-vdW-DF2": 1.84, "optB88-vdW": 1.59, "spread": "0.53 eV (25%)"}, "the_same_with_the_product_settled_to_a_lower_form_which_the_rates_do_not_use_eV": {"r²SCAN+rVV10": 1.93, "rev-vdW-DF2": 1.71}, "vibrations": "calculated", "notes_on_the_results": {"doubts": ["The layer is crowded, in that its weakest molecule gains 0.5 eV less than a lone one in r²SCAN+rVV10. Any one molecule's loss can relieve that, so a fast loss may only thin the layer."]}}}, "HfO₂": {"form": "a layer of C₆H₆N from aniline, held by N–Hf bonds, in place of some of the face's OH (aniline + OH* → C₆H₆N* + H₂O)", "molecules_in_the_cell": 5, "molecules_per_nm2": 4.2, "height_Å": 4.2, "bonds_to_the_face": {"N–Hf": {"for_each_molecule": 1.6, "mean_Å": 2.26}}, "share_of_the_face_hidden_from_above": 0.95, "widest_opening_from_above_Å": 1.2, "widest_opening_with_one_missing_Å": 2.3, "face's_protons_left_in_the_cell": {"O–H": 3}, "energy_of_adding_the_first_eV": {"r²SCAN+rVV10": 0.23, "rev-vdW-DF2": 0.34, "optB88-vdW": 0.24, "HSE06-D3(BJ)": 0.04, "ωB97M-V": 0.19, "spread": "0.30 eV (130%)"}, "loss_by_heat": {"equation": "C₆H₆N* + H* → aniline", "doubts": ["Some of these results are doubtful; see the notes after them."], "top_eV": {"r²SCAN+rVV10": 0.67, "rev-vdW-DF2": 0.63, "optB88-vdW": 0.62, "HSE06-D3(BJ)": 0.66, "ωB97M-V": 0.67, "spread": "0.05 eV (7%)"}, "reaction_energy_with_the_by_product_in_the_gas_eV": {"r²SCAN+rVV10": 1.11, "rev-vdW-DF2": 0.84, "optB88-vdW": 1.06, "HSE06-D3(BJ)": 1.26, "ωB97M-V": 1.13, "spread": "0.42 eV (38%)"}, "vibrations": "calculated and estimated", "log10_rate_per_molecule_per_second": {"r²SCAN+rVV10": [4.8, 6.9], "rev-vdW-DF2": [4.3, 6.7, 8.0], "optB88-vdW": [0.9, 4.2, 6.4], "HSE06-D3(BJ)": [0.2, 3.6, 5.9], "ωB97M-V": [0.3, 3.7, 6.0]}, "notes_on_the_results": {"doubts": ["A stretch of its way has no located saddle, and a higher one may lie there.", "Its top has no imaginary vibration among the atoms that were moved, so it's very flat, or needs more of the face to move.", "The layer is crowded, in that its weakest molecule gains 0.5 eV less than a lone one in r²SCAN+rVV10. Any one molecule's loss can relieve that, so a fast loss may only thin the layer."]}}, "loss_by_H₂O": {"equation": "C₆H₆N* + H₂O → aniline + OH*", "doubts": ["Some of these results are doubtful; see the notes after them."], "top_eV": {"r²SCAN+rVV10": -0.38, "rev-vdW-DF2": -0.27, "optB88-vdW": -0.34, "HSE06-D3(BJ)": -0.22, "ωB97M-V": -0.27, "spread": "0.16 eV (42%)"}, "reaction_energy_with_the_by_product_in_the_gas_eV": {"r²SCAN+rVV10": -0.2, "rev-vdW-DF2": -0.23, "optB88-vdW": -0.03, "HSE06-D3(BJ)": 0.04, "ωB97M-V": -0.04, "spread": "0.27 eV (135%)"}, "vibrations": "calculated", "notes_on_the_results": {"doubts": ["A stretch of its way has no located saddle, and a higher one may lie there.", "One of its bonds parts where no saddle was located, so its saddle is that of another stage.", "The layer is crowded, in that its weakest molecule gains 0.5 eV less than a lone one in r²SCAN+rVV10. Any one molecule's loss can relieve that, so a fast loss may only thin the layer."]}}, "notes_on_the_results": {"doubts": ["At 200 °C, with the inhibitor at 100 Pa and what it gives off at 0.1 Pa, this layer's free energy is about 1.2 eV a cell above that of the clean face, by r²SCAN+rVV10 and a lone molecule's thermal terms. So it would fill only with more of the inhibitor, or less of that gas."]}}}, "precursor_on_a_full_layer": {"Ru(0001)": {"cell": "1.57 nm², with 139 atoms in the slab and its layer, 2×2 k-points and a cutoff of 510 eV", "not_searched": ["The clean face's reaction HfCp₂Me₂ → Hf(C₅H₅)₂Me* + Me* wasn't searched here.", "The products of scission of its Hf–C₅H₅ bond didn't keep their bonds as DFT relaxed them."], "whole_molecule": {"shortest_distances_Å": {"its H to the face's Ru": 2.14}, "height_of_its_Hf_above_the_undisturbed_layer's_highest_heavy_atom_Å": 2.7, "bader_charge_of_the_bound_molecule_e": 0.03, "binding_energy_eV": {"r²SCAN+rVV10": -0.94, "rev-vdW-DF2": -0.72, "optB88-vdW": -0.93, "spread": "0.22 eV (23%)"}, "vibrations": "estimated", "desorption": {"log10_prefactor_per_second_at_250_C": 17.8, "log10_rate_constant_per_second": {"r²SCAN+rVV10": [8.0, 9.9, 11.1], "rev-vdW-DF2": [10.5, 11.9, 12.8], "optB88-vdW": [8.0, 9.9, 11.1], "spread": [2.5, 2.0]}}}, "fastest_reaction_by_r²SCAN+rVV10_at_250_C": {"equation": "HfCp₂Me₂ → C₁₂H₁₅Hf* + H*, by C–H scission", "doubts": ["Some of these results are doubtful; see the notes after them."], "sort": "scission of one of its C–H bonds", "lengths_at_its_top_Å": {"C–H, parting": 1.46}, "barrier_eV": {"r²SCAN+rVV10": 0.39, "rev-vdW-DF2": 0.5, "optB88-vdW": 0.62, "spread": "0.23 eV (59%)"}, "reaction_energy_eV": {"r²SCAN+rVV10": -1.32, "rev-vdW-DF2": -0.94, "optB88-vdW": -1.01, "spread": "0.38 eV (29%)"}, "vibrations": "estimated", "log10_prefactor_per_second_at_250_C": 11.7, "notes_on_the_results": {"doubts": ["By r²SCAN+rVV10 at 250 °C its H could return within a second, so its rate holds only if that H is carried off."]}}, "log10_rate_of_the_fastest_reaction_per_site_per_second": {"r²SCAN+rVV10": [3.7, 3.0], "rev-vdW-DF2": [1.6, 0.9, 0.4], "optB88-vdW": [2.7, 1.1]}, "other_reactions": [{"equation": "HfCp₂Me₂ → its products* (Hf–C parted)", "doubts": ["Some of these results are doubtful; see the notes after them."], "r²SCAN+rVV10": {"reaction_energy_eV": -1.16}, "notes_on_the_results": {"doubts": ["No barrier was found.", "At 250 °C its product mostly falls back.", "That nothing hinders its way from the gas is the learned potential's finding alone."]}}]}, "HfO₂": {"note": "These take the layer as given, though r²SCAN+rVV10 doesn't show it to stay at 150 or 250 or 350 °C.", "cell": "1.19 nm², with 160 atoms in the slab and its layer, 1×1 k-points and a cutoff of 540 eV", "not_searched": ["The clean face's reaction HfCp₂Me₂ → Hf(C₅H₅)₂Me* + Me* wasn't searched here."], "whole_molecule": {"shortest_distances_Å": {"its H to an inhibitor's C": 2.57}, "height_of_its_Hf_above_the_undisturbed_layer's_highest_heavy_atom_Å": 1.6, "bader_charge_of_the_bound_molecule_e": -0.01, "binding_energy_eV": {"r²SCAN+rVV10": -0.67, "rev-vdW-DF2": -0.58, "optB88-vdW": -0.85, "HSE06-D3(BJ)": -0.72, "ωB97M-V": -0.8, "spread": "0.27 eV (40%)"}, "vibrations": "estimated", "desorption": {"log10_prefactor_per_second_at_250_C": 17.8, "log10_rate_constant_per_second": {"r²SCAN+rVV10": [11.1, 12.4, "at once"], "rev-vdW-DF2": [12.3, "at once", "at once"], "optB88-vdW": [9.0, 10.7, 11.8], "HSE06-D3(BJ)": [10.6, 12.0, 12.9], "ωB97M-V": [9.5, 11.1, 12.2], "spread": [3.3, null, null]}}}, "fastest_reaction_by_r²SCAN+rVV10_at_250_C": {"equation": "[C₆H₆N]* + HfCp₂Me₂ → Me* + [C₆H₆N]Hf(C₅H₅)₂Me, where the inhibitor's group is in square brackets", "doubts": ["Some of these results are doubtful; see the notes after them."], "sort": "an attack at the N that anchors the inhibitor, with a ligand going to the face's Hf", "lengths_at_its_top_Å": {"Hf–C, parting": 2.62, "Hf–N, forming": 2.85, "C–Hf, forming": 2.35}, "barrier_eV": {"r²SCAN+rVV10": 2.38, "rev-vdW-DF2": 2.51, "optB88-vdW": 2.34, "HSE06-D3(BJ)": 2.45, "ωB97M-V": 2.02, "spread": "0.49 eV (21%)"}, "reaction_energy_with_the_by_product_in_the_gas_eV": {"r²SCAN+rVV10": 0.42, "rev-vdW-DF2": 0.41, "optB88-vdW": 0.51, "HSE06-D3(BJ)": 0.47, "ωB97M-V": 0.48, "spread": "0.10 eV (24%)"}, "desorption_barrier_of_the_by_product_eV": {"r²SCAN+rVV10": 0.96, "rev-vdW-DF2": 0.86, "optB88-vdW": 1.24, "HSE06-D3(BJ)": 1.07, "ωB97M-V": 1.11, "spread": "0.38 eV (40%)"}, "vibrations": "estimated", "log10_prefactor_per_second_at_250_C": 10.3, "notes_on_the_results": {"doubts": ["Other bonds changed too, or an inhibitor was pushed up, and the energies include that."]}}, "log10_rate_of_the_fastest_reaction_per_site_per_second": {"r²SCAN+rVV10": [-25.4, -21.3, -18.4], "rev-vdW-DF2": [-28.1, -23.4, -20.2], "optB88-vdW": [-22.8, -19.2, -16.7], "HSE06-D3(BJ)": [-25.6, -21.5, -18.6], "ωB97M-V": [-19.5, -16.5, -14.4], "spread": [8.6, 6.9, 5.8]}}}, "precursor_on_a_layer_with_one_molecule_missing": {"Ru(0001)": {"cell": "1.57 nm², with 126 atoms in the slab and its layer, 2×2 k-points and a cutoff of 510 eV", "not_searched": ["The clean face's reaction HfCp₂Me₂ → Hf(C₅H₅)₂Me* + Me* wasn't searched here.", "The products of scission of its Hf–C₅H₅ bond didn't keep their bonds as DFT relaxed them."], "whole_molecule": {"shortest_distances_Å": {"its C to the face's Ru": 2.19}, "height_of_its_Hf_above_the_undisturbed_layer's_highest_heavy_atom_Å": 2.2, "bader_charge_of_the_bound_molecule_e": -0.31, "binding_energy_eV": {"r²SCAN+rVV10": -1.62, "rev-vdW-DF2": -1.32, "optB88-vdW": -1.26, "spread": "0.36 eV (22%)"}, "vibrations": "estimated", "desorption": {"log10_prefactor_per_second_at_250_C": 18.6, "log10_rate_constant_per_second": {"r²SCAN+rVV10": [0.0, 3.6, 6.0], "rev-vdW-DF2": [3.6, 6.5, 8.4], "optB88-vdW": [4.3, 7.0, 8.9], "spread": [4.3, 3.4, 2.9]}}}, "fastest_reaction_by_r²SCAN+rVV10_at_250_C": {"equation": "HfCp₂Me₂ → C₁₂H₁₅Hf* + H*, by C–H scission", "sort": "scission of one of its C–H bonds", "lengths_at_its_top_Å": {"C–H, parting": 1.39}, "barrier_eV": {"r²SCAN+rVV10": 0.58, "rev-vdW-DF2": 0.63, "optB88-vdW": 0.49, "spread": "0.14 eV (24%)"}, "top_eV": {"r²SCAN+rVV10": -1.04, "rev-vdW-DF2": -0.69, "optB88-vdW": -0.77, "spread": "0.35 eV (34%)"}, "reaction_energy_eV": {"r²SCAN+rVV10": -2.13, "rev-vdW-DF2": -1.66, "optB88-vdW": -1.65, "spread": "0.48 eV (23%)"}, "vibrations": "estimated", "log10_prefactor_per_second_at_250_C": 13.5}, "log10_rate_of_the_fastest_reaction_per_site_per_second": {"rev-vdW-DF2": [4.0]}}, "HfO₂": {"note": "These take the layer as given, though r²SCAN+rVV10 doesn't show it to stay at 150 or 250 or 350 °C.", "cell": "1.19 nm², with 149 atoms in the slab and its layer, 1×1 k-points and a cutoff of 540 eV", "not_searched": ["The clean face's reaction HfCp₂Me₂ → Hf(C₅H₅)₂Me* + Me* wasn't searched here."], "whole_molecule": {"shortest_distances_Å": {"its C to an inhibitor's H": 2.78}, "bader_charge_of_the_bound_molecule_e": -0.01, "binding_energy_eV": {"r²SCAN+rVV10": -0.79, "rev-vdW-DF2": -0.67, "optB88-vdW": -0.97, "HSE06-D3(BJ)": -0.85, "ωB97M-V": -0.92, "spread": "0.30 eV (38%)"}, "vibrations": "estimated", "desorption": {"log10_prefactor_per_second_at_250_C": 17.8, "log10_rate_constant_per_second": {"r²SCAN+rVV10": [9.7, 11.2, 12.3], "rev-vdW-DF2": [11.1, 12.4, "at once"], "optB88-vdW": [7.6, 9.6, 10.9], "HSE06-D3(BJ)": [9.0, 10.7, 11.8], "ωB97M-V": [8.1, 10.0, 11.2], "spread": [3.5, 2.8, null]}}}, "fastest_reaction_by_r²SCAN+rVV10_at_250_C": {"equation": "[C₆H₅N]H* + HfCp₂Me₂ → [C₆H₅N]Hf(C₅H₅)₂Me* + CH₄, where the inhibitor's group is in square brackets", "doubts": ["Some of these results are doubtful; see the notes after them."], "sort": "an attack at the inhibitor's own N–H", "lengths_at_its_top_Å": {"N–H, parting": 1.37, "Hf–C, parting": 2.57, "H–C, forming": 1.33, "Hf–N, forming": 2.53}, "barrier_eV": {"r²SCAN+rVV10": 1.77, "rev-vdW-DF2": 1.83, "optB88-vdW": 1.71, "HSE06-D3(BJ)": 1.85, "ωB97M-V": 1.69, "spread": "0.16 eV (9%)"}, "top_eV": {"r²SCAN+rVV10": 0.98, "rev-vdW-DF2": 1.16, "optB88-vdW": 0.74, "HSE06-D3(BJ)": 1.0, "ωB97M-V": 0.77, "spread": "0.42 eV (43%)"}, "reaction_energy_with_the_by_product_in_the_gas_eV": {"r²SCAN+rVV10": -0.71, "rev-vdW-DF2": -0.52, "optB88-vdW": -0.94, "HSE06-D3(BJ)": -0.71, "ωB97M-V": -1.04, "spread": "0.52 eV (73%)"}, "desorption_barrier_of_the_by_product_eV": "The products lie under 0.1 eV higher apart than where the path ended, which may be a strained state.", "vibrations": "calculated and estimated", "log10_prefactor_per_second_at_250_C": 10.9, "notes_on_the_results": {"doubts": ["Other bonds changed too, or an inhibitor was pushed up, and the energies include that."]}}, "log10_rate_of_the_fastest_reaction_per_site_per_second": {"r²SCAN+rVV10": [-15.0, -12.7, -11.2], "rev-vdW-DF2": [-17.2, -14.5, -12.6], "optB88-vdW": [-12.2, -10.5, -9.3], "HSE06-D3(BJ)": [-15.2, -12.9, -11.3], "ωB97M-V": [-12.6, -10.8, -9.5], "spread": [5.0, 4.0, 3.3]}, "other_reactions": [{"equation": "O–H* + HfCp₂Me₂ → O–Hf(C₅H₅)₂Me* + CH₄", "doubts": ["Some of these results are doubtful; see the notes after them."], "r²SCAN+rVV10": {"reaction_energy_with_the_by_product_in_the_gas_eV": -0.56}, "notes_on_the_results": {"doubts": ["The search drew one of the face's own O atoms 2.3 Å up in the products, and the energies include that. No barrier to that was calculated.", "Other bonds changed too, or an inhibitor was pushed up, and the energies include that."]}}, {"equation": "O–H* + HfCp₂Me₂ → O–Hf(C₅H₅)Me₂* + CpH", "doubts": ["Some of these results are doubtful; see the notes after them."], "r²SCAN+rVV10": {"reaction_energy_with_the_by_product_in_the_gas_eV": 1.02}, "notes_on_the_results": {"doubts": ["Its saddle wasn't followed down to the reactants and the products.", "The search drew one of the face's own O atoms 2.2 Å up, and the energies include that. No barrier to that was calculated.", "The search drew one of the face's own O atoms 2.3 Å up in the products, and the energies include that. No barrier to that was calculated.", "Other bonds changed too, or an inhibitor was pushed up, and the energies include that."]}}]}}, "comparison": {"about": "These are calculated steps on ideal slabs, and no forecast of whether or where a film grows, even where the methods agree. A rule that we built on such steps called 22 of 50 published cases of selective deposition rightly (44%), where always saying “no selectivity” gets 25. What follows comes from the same states as the rates above. The precursor's uptake is how often an empty site gains it for at least a second. Where the bound molecule stays that long, every collision is assumed to count, less any that a calculated saddle before that state turns back. Otherwise it's the collisions times the chance of its likeliest reaction that leaves its central atom there. It has a range where a product can fall back or carry that atom off, or where the whole molecule, if it ignored its neighbours, would fill most sites but leaves within a second, as the further step that uses that state up takes a second or no time. Where r²SCAN+rVV10 has a by-product leave within that second, its calculated exit is the further step, and gives no range. By our own criterion the inhibitor stays where a lone molecule takes the layer's form within 100 s at 100 Pa, and then can't return to the gas within a second. A form that loses an H to a metal, or an acidic one to a bare metallic nitride's N or a metal's adsorbed O (whose hop to the metal is assumed), stays instead unless it's over 0.2 eV uphill in free energy, with that H adsorbed or gone as H₂ at 0.1 Pa, and always where we lack the H's energy. The layer is then taken to be complete, unless heat removes one of its molecules, or takes one over the top of a scission on a metal (other than a β hydrogen's), within a second, which may only thin it, and the precursor then has no rate. Nor has it where a form that wouldn't last crosses such a top, or loses one of two fragments other than H, sooner than it returns to the gas. Otherwise, where no form stays the surface is taken to be clean, though a few molecules may still break there, and where only another form does, whose layer wasn't calculated, the precursor has no rate. A layer is full by our own cut-off on what a further molecule gains, and a missing molecule's site is as it was before the inhibitor came. Further bonds, cross-links and reactions of a molecule's leftover ligands are left out, and only a few sorts of loss were searched. A form that has given off a by-product is assumed not to return, though on a hydroxylated oxide it might, by taking a neighbouring OH's proton.", "the_inhibitor's_fate": {"Ru(0001)": {"note": "These leave out its decomposition, which has no calculated rate.", "r²SCAN+rVV10": ["stays unless it decomposes", "stays unless it decomposes", "stays unless it decomposes"], "rev-vdW-DF2": ["stays unless it decomposes", "stays unless it decomposes", "stays unless it decomposes"], "optB88-vdW": ["stays unless it decomposes", "stays unless it decomposes", "stays unless it decomposes"]}, "HfO₂": {"r²SCAN+rVV10": ["thins or decomposes", "thins or decomposes", "thins or decomposes"], "rev-vdW-DF2": ["thins or decomposes", "thins or decomposes", "thins or decomposes"], "optB88-vdW": ["thins or decomposes", "thins or decomposes", "thins or decomposes"], "HSE06-D3(BJ)": ["thins or decomposes", "thins or decomposes", "thins or decomposes"], "ωB97M-V": ["reacts too slowly to stay", "thins or decomposes", "thins or decomposes"]}}, "log10_of_the_precursor's_uptake_on_Ru(0001)_over_that_on_HfO₂": {"without the inhibitor": {"r²SCAN+rVV10": [1.8, 2.7, 3.3], "rev-vdW-DF2": [3.8, 4.3, 4.7], "optB88-vdW": ["0.0 to 1.5", 2.5, 3.1], "spread": [3.8, 1.8, 1.6]}}, "at_250_C": {"the inhibitor": "By r²SCAN+rVV10, on Ru(0001) the inhibitor stays unless it decomposes, and on HfO₂ it thins or decomposes. On Ru(0001) one more molecule would still lower the free energy, by about 0.2 eV, so a real layer may be denser, and may block better. On Ru(0001) no rate is given for the layer's loss by heat. On HfO₂ heat removes a better-held molecule of the layer in very roughly 10^-5 s (C₆H₆N* + H* → aniline, +1.1 eV). What that leaves can differ from the calculated gap. On HfO₂ H₂O removes a better-held molecule of the layer in very roughly 10^-4 s (C₆H₆N* + H₂O → aniline + OH*, -0.2 eV). What that leaves can differ from the calculated gap.", "without the inhibitor": "By r²SCAN+rVV10, on Ru(0001) the precursor binds by 2.0 eV and stays, and is assumed to be taken up at every collision, which is an upper limit, as any barrier on its way in is left out. On HfO₂ the precursor is taken up by reacting (O–H* + HfCp₂Me₂ → O–Hf(C₅H₅)₂Me* + CH₄), at about 10^1 s⁻¹. Its calculated uptake is at least tenfold faster on Ru(0001) by all 3 methods. It's over 1 s⁻¹ on both by r²SCAN+rVV10 and optB88-vdW."}}, "run_times": {"about": "Measured hours of all the calculations that this pair draws on, most of which other records share. A card is a GPU.", "programs": ["dft", "dft", "PET-MAD-S 1.6.0", "simple-dftd3 1.7"], "r²SCAN+rVV10": {"core_hours": 1997.94, "card_hours": 0.21}, "rev-vdW-DF2": {"core_hours": 206.87}, "optB88-vdW": {"core_hours": 210.7}, "HSE06-D3(BJ)": {"core_hours": 106.76, "card_hours": 0.24}, "ωB97M-V": {"core_hours": 303.61, "card_hours": 0.52}, "searches, and other runs": {"core_hours": 790.1, "card_hours": 0.42}}}